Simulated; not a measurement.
{"formula": "C18H16B2F8N4", "space_group": "P-1", "property": "band gap", "method": {"name": "HSE06, without phonons or spin–orbit coupling, but for the values that name the coupling", "program": "dft", "known_error": ""}, "notes": ["Coordinates of k are in the reciprocal axes of the conventional cell."], "caution": "The crystal's structure or ground state is in some doubt; see the notes after the results.", "structure": {"cell": {"a": 7.659, "b": 7.546, "c": 8.78, "alpha": 63.16, "beta": 83.04, "gamma": 84.67}, "sites": [["C", "2i", -0.0009, 0.2284, 0.0133], ["C", "2i", 0.0719, 0.5412, 0.684], ["C", "2i", 0.0958, 0.4698, 0.2303], ["C", "2i", 0.1344, 0.6257, 0.0624], ["C", "2i", 0.163, 0.2392, 0.9273], ["C", "2i", 0.1995, 0.3976, 0.7634], ["C", "2i", 0.2024, 0.1791, 0.4799], ["C", "2i", 0.3843, 0.3417, 0.2151], ["C", "2i", 0.4136, 0.4963, 0.0478], ["H", "2i", 0.0319, 0.8906, 0.8603], ["H", "2i", 0.1027, 0.6614, 0.5585], ["H", "2i", 0.1175, 0.0689, 0.484], ["H", "2i", 0.141, 0.249, 0.5585], ["H", "2i", 0.2656, 0.1272, 0.985], ["H", "2i", 0.3303, 0.4079, 0.6979], ["H", "2i", 0.3292, 0.1104, 0.5224], ["H", "2i", 0.4858, 0.2317, 0.2767], ["B", "2i", 0.3585, 0.8201, 0.3315], ["N", "2i", 0.2297, 0.3325, 0.3022], ["N", "2i", 0.2928, 0.6363, 0.9744], ["F", "2i", 0.1835, 0.896, 0.3024], ["F", "2i", 0.396, 0.8091, 0.4887], ["F", "2i", 0.3731, 0.6292, 0.3416], ["F", "2i", 0.4745, 0.9453, 0.2]], "relaxed_in": "r²SCAN+rVV10", "starting_structure": "a measured one from the Crystallography Open Database"}, "values": {"band_gap_eV": 2.83, "gap_type": "indirect", "valence_top_at": "zone-boundary point k = (0.5, 0, 0)", "conduction_bottom_at": "zone-boundary point k = (0.5, 0.5, 0.5)", "least_direct_gap_eV": 2.86, "least_direct_gap_at": "zone-boundary point k = (0.5, 0, 0)", "band_gap_with_spin_orbit_eV": 2.83}, "ground_state": {"method": "r²SCAN+rVV10", "program": "dft", "energy_above_hull_meV_per_atom": 208, "band_gap_eV": 2.21, "magnetic_order": "none"}, "notes_on_the_results": {"notes": ["Spin–orbit coupling doesn't change the gap in r²SCAN on this structure, and so is taken not to change HSE06's.", "The remaining notes are on the crystal's structure and ground state.", "The crystal's relaxation moved far from the starting structure.", "Its volume ends 7% smaller than in the measured structure from which it began. The calculation leaves out thermal and zero-point expansion."]}, "run_times": {"this_property": ["HSE06 single point with band energies (48 atoms, 3×3×3 k-mesh, bands at 7 k-points): 19 s on 32 vCPUs (AMD EPYC).", "r²SCAN single point, 2 runs (48 atoms): 8 s (3×3×3 k-mesh) and 16 s (100 k-points) on 16 vCPUs (AMD EPYC).", "r²SCAN single point with band energies, 2 runs (48 atoms, 3×3×3 k-mesh): 19 s (bands at 106 k-points) and 26 s (bands at 59 k-points) on 16 vCPUs.", "r²SCAN+SOC single point with band energies (48 atoms, 3×3×3 k-mesh, with a search for the band edges over many further k-points): 43 s on 16 vCPUs (Intel Xeon).", "Together these used 40 vCPU-minutes.", "Of these, the runs added for a study of the band edges with spin–orbit coupling (methods run: r²SCAN, r²SCAN+SOC) used 30 vCPU-minutes.", "A calculation may also rest on runs that weren't added for it."]}}